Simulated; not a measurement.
{"formula": "Ba3Pt4Bi4", "space_group": "P-1", "property": "plasma frequency and Fermi velocity", "method": {"name": "r²SCAN+rVV10", "program": "The DFT code and BoltzTraP2 26.3.1", "known_error": "In our tests on 28 metals, its plasma frequencies missed the measured ones by 13% in the median and were mostly too high, most of all in the magnets Fe and FeSn, at 1.7 and 2.6 times the measured."}, "notes": ["BoltzTraP2 interpolated the bands from 964 irreducible k-points. The sums over the Fermi surface are at 300 K, without spin–orbit coupling. The plasma frequency is Drude's, unscreened. All electrons are taken to have one mean free path λ, which isn't calculated. Correlations that make electrons heavier are left out."], "values": {"plasma_frequency_eV": 2.85, "rms_fermi_velocity_1e5_m_per_s": 4.19, "resistivity_times_mean_free_path_1e-16_ohm_m2": 26.6, "lowest_plasma_frequency_eV": 2.57, "highest_plasma_frequency_eV": 3.14, "resistivity_times_mean_free_path_along_best_axis_1e-16_ohm_m2": 22.8, "resistivity_times_mean_free_path_along_worst_axis_1e-16_ohm_m2": 33.0}, "structure": {"cell": {"a": 4.827, "b": 4.876, "c": 13.803, "alpha": 82.89, "beta": 80.17, "gamma": 89.9}, "sites": [["Ba", "1a", 0, 0, 0], ["Ba", "2i", 0.1552, 0.6525, 0.697], ["Pt", "2i", 0.2437, 0.3248, 0.5068], ["Pt", "2i", 0.405, 0.9301, 0.2016], ["Bi", "2i", 0.2987, 0.8518, 0.4056], ["Bi", "2i", 0.431, 0.4628, 0.1143]], "relaxed_in": "r²SCAN+rVV10", "starting_structure": "a calculated one from the Alexandria database"}, "ground_state": {"method": "r²SCAN+rVV10", "program": "dft", "energy_above_hull_meV_per_atom": 31, "magnetic_order": "none"}, "notes_on_the_results": {"notes": ["The plasma frequency is 3.14 eV at 19° from [1−1−1], 2.82 at 2° from a and 2.57 at 35° from the normal to the ac plane, with a root mean square of 2.85. On their own k-mesh, these sums have 0.51 states per eV and atom at the Fermi level.", "The resistivity times λ is 22.8 × 10⁻¹⁶ Ω m² at 26° from [1−1−1], 25.9 along a and 33.0 at 28° from [01−1], with a harmonic mean of 26.6."]}, "run_times": {"this_property": ["r²SCAN+rVV10 single point with band energies, 5 runs (11 atoms, 168 k-points): from 19 s (bands at 362 k-points) to 46 s (bands at 320 k-points) on 16 vCPUs, summing to 2.5 min.", "BoltzTraP2, band interpolation and Boltzmann transport, 3 runs (11 atoms): from 2 s (5 bands, 121 irreducible k-points) to 4 s (6 bands, 964 irreducible k-points) on 4 vCPUs (AMD EPYC), summing to 8 s.", "Together these used 41 vCPU-minutes."]}}